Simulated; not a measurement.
{"formula": "RbTlClF", "space_group": "P3m1", "property": "band gap", "method": {"name": "HSE06, without phonons or spin–orbit coupling, but for the values that name the coupling", "program": "dft", "known_error": "In our tests on ten halides of Tl or Pb, HSE06 without spin–orbit coupling missed the measured gap by 0.3 eV on average, either way."}, "notes": ["The change that spin–orbit coupling makes to the gap is from HSE06 made self-consistent with it.", "In our tests on five halides of Tl or Pb, HSE06's gap with the coupling was 0.4 to 1.0 eV narrower than the measured one."], "values": {"band_gap_eV": 4.65, "gap_type": "indirect", "valence_top_at": "K", "conduction_bottom_at": "L", "least_direct_gap_eV": 4.74, "least_direct_gap_at": "L", "band_gap_with_spin_orbit_eV": 4.43, "least_direct_gap_with_spin_orbit_eV": 4.52}, "structure": {"cell": {"a": 4.073, "c": 7.342}, "sites": [["Rb", "1a", 0, 0, 0], ["Tl", "1b", "1/3", "2/3", 0.421], ["Cl", "1c", "2/3", "1/3", 0.6961], ["F", "1c", "2/3", "1/3", 0.1992]], "relaxed_in": "r²SCAN+rVV10", "starting_structure": "a calculated one from the Alexandria database"}, "ground_state": {"method": "r²SCAN+rVV10", "program": "dft", "energy_above_hull_meV_per_atom": 68, "band_gap_eV": 3.98, "band_gap_with_spin_orbit_eV": 3.75, "magnetic_order": "none"}, "run_times": {"this_property": ["HSE06 single point with band energies, 2 runs (4 atoms): 10 s (48 k-points, bands at 3 k-points) and 16 s (75 k-points, bands at 5 k-points) on 16 vCPUs (Intel Xeon).", "HSE06+SOC single point with band energies (4 atoms, 48 k-points, bands at 3 k-points): 39 s on 16 vCPUs (Intel Xeon).", "Together these used 17 vCPU-minutes."]}}